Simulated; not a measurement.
{"material": "amorphous Hf₇₅Zr₁₇Si₈ oxide", "family": "amorphous high-κ oxides", "design": {"base": "Hf", "second": "Si", "second_percent": 8, "third": "Zr", "third_percent": 17, "fourth": null, "fourth_percent": 0, "nitrogen": 0}, "nominal_atomic_percent": {"Hf": 25.0, "O": 66.67, "Si": 2.67, "Zr": 5.67}, "method": "One cell of this glass, which learned potentials quenched from the melt and DFT then relaxed. One cell's values scatter about the glass's. Springs kept the hot anions from pairing. So fast a quench leaves more disorder than a real glass has, and the composition may really crystallise or unmix. VASP then calculated the cells in r²SCAN+rVV10 at one k-point, without spin. A cell counts as relaxed if no force is over 0.15 eV/Å. A learned potential proposes how the ions follow a strain or a field, and directions in which it slides are pinned. That can leave one cell's modulus a fifth too high. The moduli are Voigt's averages, an upper bound. Neighbours are counted within 1.32 times the cation's usual distance to its three nearest anions, and their means are over the cations. The mean bond length averages each kind of bond's median. The formation energy is from the elements' crystals and molecules, whose runs had their own cutoff and k-meshes, with no correction. The electrons' responses are plain r²SCAN's. The spectrum is of independent electrons on a finer mesh, with the empty bands raised by HSE06's shift. Tauc's line is fitted where α is 30,000 to 200,000 per cm, and no gap is given where it ends well below the cells' lowest transitions. The index is at 633 nm, from ε∞ in a finite field, with that spectrum's dispersion.", "check_against_measurements": {"summary": "Against measurements on dense films and bulk glasses of oxides and oxynitrides, this method's mean error, and its root-mean-square error in a change, were: density 1% low and 5% (45 cases); Young's modulus 18% low and 21% (29 cases); index 1% high and 3% (34 cases); dielectric constant κ 3% low and 37% (76 cases); Tauc gap 13% low and 23% (31 cases, and 1 with no value). Over amorphous materials of all sorts, they were 1% high and 2% for 50 bond lengths, and 1% high and 13% for 53 coordination numbers. No formation energy or thermal conductivity was compared.", "properties": {"density": {"bar": "met", "least_change_taken_as_resolved": "12%"}, "Young's modulus": {"bar": "missed, with an error in a change of 21% (23% among films), against a bar of 11% and 64% for predicting no change", "least_change_taken_as_resolved": "26%"}, "refractive index": {"bar": "missed, with an error in a change of 4.1% among films, against a bar of 3.5% and 19% for predicting no change", "least_change_taken_as_resolved": "7%"}, "dielectric constant κ": {"bar": "missed, with an error in a change of 37% (45% among films), against a bar of 15% and 90% for predicting no change", "least_change_taken_as_resolved": "57%"}, "Tauc gap": {"bar": "missed, with an error in a change of 23%, against a bar of 9% and 39% for predicting no change", "least_change_taken_as_resolved": "26%"}, "mean bond length": {"bar": "missed, with an error in a change of 2.7% among films, against a bar of 2% and 22% for predicting no change", "least_change_taken_as_resolved": "4%"}, "mean coordination number": {"bar": "missed, with an error in a change of 13% (15% among films), against a bar of 10% and 69% for predicting no change", "least_change_taken_as_resolved": "17%"}}}, "atoms_in_the_cell": {"Hf": 25, "O": 66, "Si": 2, "Zr": 6}, "density_g_per_cm3": 8.319, "youngs_modulus_gpa": 141.529, "mean_coordination": 6.273, "mean_bond_length_angstrom": 2.097, "formation_energy_ev_per_atom": -3.67, "bulk_modulus_gpa": 111.68, "shear_modulus_gpa": 54.908, "failures": [], "structure_from_the_learned_potential": {"cubic_cell_side_angstrom": 10.718, "positions_angstrom": {"Hf": [[0.417, 6.868, 10.229], [2.737, 7.25, 5.768], [8.453, 3.455, 8.32], [5.853, 9.966, 3.63], [8.704, 7.59, 4.439], [8.416, 0.525, 5.766], [0.842, 1.705, 7.445], [3.04, 8.194, 1.246], [5.343, 3.487, 6.553], [9.894, 1.609, 10.613], [5.977, 2.628, 3.49], [4.303, 8.016, 8.784], [8.584, 4.423, 1.088], [2.735, 5.096, 8.846], [5.535, 6.089, 3.25], [3.681, 10.619, 6.701], [10.603, 1.812, 3.055], [0.573, 9.555, 5.732], [0.472, 5.889, 3.22], [6.191, 7.244, 6.296], [5.091, 10.689, 0.668], [6.353, 5.536, 9.251], [8.703, 8.87, 9.348], [2.219, 10.297, 9.485], [4.338, 2.122, 9.071]], "O": [[8.644, 8.421, 2.435], [0.054, 3.784, 3.905], [8.253, 7.264, 6.475], [3.117, 6.689, 7.67], [6.883, 5.225, 0.424], [3.842, 6.561, 2.064], [9.213, 4.146, 6.571], [6.895, 3.291, 5.257], [5.053, 4.249, 2.519], [4.147, 9.59, 2.427], [0.472, 10.522, 3.755], [0.587, 0.616, 9.591], [8.349, 2.93, 10.331], [7.224, 5.975, 4.404], [10.298, 2.697, 8.692], [2.295, 8.284, 9.993], [8.306, 5.421, 8.61], [1.079, 7.305, 1.626], [6.726, 8.603, 4.753], [1.996, 4.526, 2.522], [1.849, 9.701, 7.534], [4.153, 10.04, 8.654], [10.263, 2.951, 1.368], [7.704, 3.37, 2.767], [6.2, 7.478, 8.399], [4.247, 3.194, 4.817], [10.19, 8.766, 0.072], [3.666, 3.714, 7.733], [4.415, 6.067, 9.753], [10.679, 7.897, 3.762], [6.209, 3.514, 8.625], [7.436, 9.863, 7.898], [1.936, 1.923, 3.248], [0.726, 7.6, 6.34], [2.055, 5.647, 10.698], [9.901, 5.952, 5.029], [3.482, 0.866, 10.624], [1.859, 9.851, 1.648], [1.32, 3.209, 6.284], [2.364, 8.921, 4.709], [8.526, 0.219, 9.813], [4.467, 8.556, 6.647], [1.966, 5.67, 4.77], [6.911, 0.763, 4.366], [7.771, 1.596, 7.563], [6.809, 10.01, 1.664], [9.236, 5.515, 2.761], [2.012, 0.602, 5.66], [9.85, 5.668, 0.23], [6.22, 7.639, 2.272], [5.195, 1.23, 2.28], [9.949, 0.44, 1.601], [2.672, 1.322, 8.204], [7.522, 8.074, 10.671], [4.656, 8.779, 0.077], [4.366, 0.012, 4.74], [9.986, 7.636, 8.587], [5.008, 1.485, 7.139], [9.19, 9.479, 5.223], [10.238, 0.361, 6.792], [4.583, 6.656, 4.872], [3.579, 3.55, 10.276], [6.048, 0.909, 9.715], [0.769, 5.557, 8.473], [9.309, 1.871, 4.63], [5.838, 5.395, 6.966]], "Si": [[7.312, 0.531, 8.729], [7.335, 8.467, 1.488]], "Zr": [[8.75, 4.192, 4.54], [3.401, 4.736, 1.214], [9.962, 6.143, 7.121], [10.645, 9.169, 2.085], [2.609, 10.705, 3.571], [2.185, 3.585, 4.574]]}}, "structure_relaxed_by_dft": {"cubic_cell_side_angstrom": 10.691, "positions_angstrom": {"Hf": [[0.42, 6.855, 10.203], [2.737, 7.242, 5.753], [8.429, 3.458, 8.309], [5.837, 9.917, 3.608], [8.694, 7.562, 4.42], [8.366, 0.494, 5.76], [0.839, 1.679, 7.43], [3.035, 8.158, 1.233], [5.329, 3.491, 6.539], [9.858, 1.603, 10.577], [5.963, 2.598, 3.498], [4.278, 7.995, 8.756], [8.558, 4.399, 1.096], [2.72, 5.07, 8.827], [5.524, 6.068, 3.237], [3.67, 10.604, 6.681], [10.563, 1.797, 3.049], [0.563, 9.532, 5.701], [0.469, 5.871, 3.207], [6.192, 7.241, 6.287], [5.081, 10.663, 0.67], [6.342, 5.544, 9.248], [8.658, 8.816, 9.29], [2.215, 10.28, 9.479], [4.338, 2.121, 9.046]], "O": [[8.636, 8.389, 2.419], [0.052, 3.763, 3.905], [8.25, 7.254, 6.47], [3.106, 6.656, 7.647], [6.851, 5.226, 0.461], [3.856, 6.54, 2.06], [9.18, 4.14, 6.561], [6.876, 3.271, 5.251], [5.045, 4.226, 2.522], [4.14, 9.548, 2.409], [0.475, 10.499, 3.731], [0.578, 0.618, 9.548], [8.303, 2.908, 10.314], [7.206, 5.967, 4.403], [10.267, 2.696, 8.68], [2.286, 8.251, 9.953], [8.286, 5.423, 8.61], [1.074, 7.298, 1.621], [6.727, 8.608, 4.782], [1.986, 4.521, 2.523], [1.837, 9.698, 7.513], [4.137, 10.021, 8.631], [10.232, 2.944, 1.364], [7.686, 3.342, 2.759], [6.198, 7.482, 8.39], [4.233, 3.192, 4.815], [10.139, 8.741, 0.055], [3.656, 3.703, 7.703], [4.402, 6.054, 9.729], [10.667, 7.878, 3.754], [6.19, 3.518, 8.624], [7.413, 9.851, 7.814], [1.928, 1.92, 3.235], [0.731, 7.584, 6.325], [2.063, 5.65, 10.684], [9.886, 5.932, 5.012], [3.482, 0.872, 10.597], [1.861, 9.833, 1.604], [1.303, 3.21, 6.292], [2.362, 8.908, 4.69], [8.511, 0.191, 9.756], [4.44, 8.533, 6.635], [1.964, 5.657, 4.762], [6.896, 0.754, 4.334], [7.753, 1.613, 7.539], [6.812, 10.005, 1.643], [9.206, 5.504, 2.757], [2.001, 0.619, 5.643], [9.832, 5.644, 0.233], [6.201, 7.683, 2.327], [5.154, 1.207, 2.296], [9.918, 0.433, 1.59], [2.67, 1.326, 8.191], [7.49, 8.028, 10.643], [4.641, 8.757, 0.07], [4.362, 0.001, 4.727], [9.982, 7.617, 8.557], [5.01, 1.479, 7.119], [9.177, 9.451, 5.185], [10.192, 0.35, 6.77], [4.581, 6.646, 4.86], [3.552, 3.54, 10.242], [6.04, 0.899, 9.686], [0.767, 5.535, 8.459], [9.277, 1.851, 4.626], [5.835, 5.392, 6.962]], "Si": [[7.291, 0.53, 8.685], [7.322, 8.452, 1.482]], "Zr": [[8.728, 4.17, 4.536], [3.397, 4.706, 1.215], [9.951, 6.128, 7.097], [10.618, 9.154, 2.065], [2.612, 10.684, 3.547], [2.165, 3.574, 4.574]]}}, "run_times": ["melt and quench on the learned potential PET-MAD-S 1.6 (with VASP's single points, to correct its pressure), 6 runs (99 to 102 atoms): 3,569 to 8,179 s each on 4 vCPUs (AMD EPYC, Intel Xeon).", "r²SCAN+rVV10 relaxation in VASP, 6 runs (99 to 102 atoms): 350 to 2,167 s each on 16 vCPUs (AMD EPYC).", "r²SCAN response to a field in VASP, 4 runs (99 to 102 atoms): 1,174 to 2,642 s each on 16 vCPUs (AMD EPYC, Intel Xeon).", "r²SCAN+rVV10 force constants in VASP, 4 runs (99 to 102 atoms): 612 to 840 s each on 16 vCPUs (AMD EPYC).", "r²SCAN+rVV10 elastic constants in VASP, 6 runs (99 to 102 atoms): 740 to 1,692 s each on 16 vCPUs (AMD EPYC, Intel Xeon).", "HSE06 levels in VASP, 4 runs (99 to 102 atoms): 264 to 330 s each on 16 vCPUs (AMD EPYC).", "r²SCAN optical spectrum in VASP, 4 runs (99 to 102 atoms): 545 to 858 s each on 16 vCPUs (AMD EPYC, Intel Xeon)."]}